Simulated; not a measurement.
{"formula": "ZnSe", "space_group": "F-43m", "property": "a dopant's or impurity's charge states, levels and formation energy", "of": {"defect": "Y on Zn's site"}, "series": ["Guests on Zn's site in ZnSe (F-43m)", "Y on Zn's site in different crystals"], "results": {"r²SCAN": {"method": {"name": "r²SCAN supercell at one k-point, searched from several starting structures in PBEsol, corrected for its size, and set against HSE06's band edges, with the energies of the states that are stable or nearly so from a larger supercell of 128 atoms", "program": "VASP 6.6.1 for the supercells and the alignment of the band edges, and our DFT code for the host's permittivities, gap in HSE06 and competing phases, with our own scripts for the search, the relaxations and the size correction", "known_error": "As it's run here, 16 levels of single donors were 0.12 eV from measured ones on average, or 39% of their mean depth. It gave no value for 4 more, which may be the harder ones. The tests of the method as it's run here weren't blind: the calculation, and our rules for which values count, were refined after results on those cases had been seen, though nothing was fitted to them. With earlier builds and no larger supercell, a blind test missed our pass mark on 20 donors, whose depths were 0.15 eV from measured ones on average (75% of the mean depth). Formation energies were checked only for 8 interstitial 3d metals in Si, and were 0.43 eV (16%) from measured ones on average, and mostly too low.", "formation_energies": "They are VASP's, all shifted by under 0.01 eV, which is our DFT code's difference from it on single points at a charge of +1, each with its own elements. That is because VASP's PAW files here are lighter."}, "values": {"host_band_gap_in_HSE06_eV": 2.42, "stable_charges": [1, 0], "transition_levels": [{"charges": "+1/0", "rests_on": "a hydrogen-like model with r²SCAN's band mass", "above_valence_band_eV": 2.4, "below_conduction_band_eV": 0.02, "kind": "shallow donor"}], "formation_energy_with_fermi_level_at_valence_band_top_eV": {"+1": -0.12, "0": 2.28}, "formation_energy_with_fermi_level_in_mid_gap_eV": 1.09, "growth_for_these_energies": {"favours_the_defect": "most", "chemical_potentials_from_elements_at_0_K_eV": {"Y": -2.95, "Zn": 0.0}, "in_equilibrium_with": ["elemental Zn", "solid Y₂Se₃ from the Materials Project"]}}, "bader_charges": {"method": "Bader's partition of r²SCAN's density in our DFT code, on VASP's structures and spins, in units of e. They are usually much smaller than formal charges.", "by_the_cell's_charge": {"+1": {"guest": 1.93, "atom_that_it_replaces": 0.84, "nearest_neighbours": [{"element": "Se", "count": 4, "mean_charge": -0.99, "in_the_perfect_crystal": -0.84}]}}}, "second_code": {"method": "Our DFT code repeated the stable states in r²SCAN as single points on VASP's structures and spins, with its own PAW files and its own energies of the elements. It then searched each for a lower electronic state, with the spin free and the atoms held. The structures, the band edges, any change in a larger supercell and any hydrogen-like estimate are taken from the first calculation, so those aren't checked.", "formation_energy_from_the_elements_in_mid_gap": {"VASP_eV": -1.86, "dft_eV": -1.86, "difference_as_percent": 0.2}, "search_by_charge": {"+1": "It found no state more than 0.05 eV lower."}}}, "HSE06": {"method": {"name": "HSE06 supercell at one k-point, with the atoms relaxed from where r²SCAN left them after a search in PBEsol, and also from where the other hybrid did, and corrected for its size, with r²SCAN's changes of energy in a larger supercell of 128 atoms", "program": "Our DFT code, after the semilocal runs in VASP 6.6.1, with our own scripts for the search, the relaxations and the size correction", "known_error": "As it's run here, 19 levels of single donors were 0.10 eV from measured ones on average, or 32% of their mean depth. It gave no value for 1 more, which may be the harder ones. The tests of the method as it's run here weren't blind: the calculation, and our rules for which values count, were refined after results on those cases had been seen, though nothing was fitted to them. With an earlier build of VASP, no larger supercell and the atoms held, a blind test missed our pass mark on 20 donors, whose depths were 0.13 eV from measured ones on average (59% of the mean depth)."}, "values": {"host_band_gap_eV": 2.42, "stable_charges": [1, 0], "transition_levels": [{"charges": "+1/0", "rests_on": "a hydrogen-like model with r²SCAN's band mass", "above_valence_band_eV": 2.4, "below_conduction_band_eV": 0.02, "kind": "shallow donor"}]}}, "DD-RSH-CAM": {"method": {"name": "DD-RSH-CAM supercell at one k-point, with the atoms relaxed from where r²SCAN left them after a search in PBEsol, and corrected for its size, with r²SCAN's changes of energy in a larger supercell of 128 atoms", "program": "Our DFT code, after the semilocal runs in VASP 6.6.1, with our own scripts for the search, the relaxations and the size correction", "known_error": "As it's run here, 20 levels of single donors were 0.15 eV from measured ones on average, or 50% of their mean depth, and mostly too deep. The tests of the method as it's run here weren't blind: the calculation, and our rules for which values count, were refined after results on those cases had been seen, though nothing was fitted to them. With an earlier build of VASP, no larger supercell and the atoms held, a blind test missed our pass mark on 17 donors, whose depths were 0.19 eV from measured ones on average (79% of the mean depth)."}, "values": {"host_band_gap_eV": 3.08, "stable_charges": [1, 0], "transition_levels": [{"charges": "+1/0", "rests_on": "a hydrogen-like model with r²SCAN's band mass", "above_valence_band_eV": 3.06, "below_conduction_band_eV": 0.02, "kind": "shallow donor"}]}}}, "agreement": "The functionals r²SCAN, HSE06 and DD-RSH-CAM agree that this defect can turn positive (a donor level), and that it is stable at a charge of +1 and 0. A level counts here however deep it is, and needn't dope the crystal. The one level that can be compared is (+1/0): r²SCAN, HSE06 and DD-RSH-CAM make it shallow by the same hydrogen-like model, and differ by under 1% of the gap. These results aren't independent: the hybrids start from r²SCAN's structures and spins, or from each other's, and try no other charge, and r²SCAN takes HSE06's band edges.", "formation_energy_from_the_elements_in_mid_gap": {"about": "The guest comes from its element at 0 K, and any atom that it replaces returns to its own, so no compound limits their chemical potentials. The Fermi level is in the middle of HSE06's gap, and each method has its own lowest charge there. The elements have r²SCAN's structures and magnetic orders in each method, but for weak moments and moves worth under 0.05 eV, and any change that r²SCAN found in a larger supercell is added in each. Unless it's noted otherwise, the r²SCAN and rev-vdW-DF2 values are VASP's, shifted by our DFT code's difference from it on single points in r²SCAN. The HSE06 value comes from the same code and supercells as its levels, with no dispersion forces. The rev-vdW-DF2 value comes from single points in VASP on r²SCAN's structures and spins, at each charge within 0.5 eV of the lowest in r²SCAN. HSE06's and rev-vdW-DF2's formation energies haven't been checked against measurements. HSE06's value rests on elemental Y, and a hybrid is poorly suited to a metal with partly filled d bands.", "r²SCAN": {"program": "VASP, shifted towards our DFT code", "charge": 1, "energy_eV": -1.86}, "HSE06": {"program": "our DFT code", "charge": 1, "energy_eV": -1.72, "by_charge_with_fermi_level_at_valence_band_top_eV": {"+1": -2.93}}, "rev-vdW-DF2": {"program": "VASP, shifted towards our DFT code", "charge": 1, "energy_eV": -1.56}, "agreement": {"on_the_sign": "they agree", "spread_eV": 0.3, "spread_as_percent_of_the_mean_size": 18}}, "explaining_quantities": {"about": "These are for the first supercell, and the charges that came out stable, except those whose energy is only an estimate. Each functional relaxes from the last one's structure, and stops once it's predicted to gain under 8 meV more (16 in r²SCAN, after its first step), so distances may be a few hundredths of an Å off its own minimum, or still the last one's. One k-point can split bonds that should be equal, by as much as 6% for a soft centre in a narrow gap, and so a splitting of that size doesn't show a real distortion. A guest's move off its site may be false too. Orbitals are Kohn–Sham ones at the supercell's one k-point, which misses the band edges, and count from that functional's own valence-band top with no correction for the cell's charge, so they aren't transition levels. The nearest atoms needn't all be bonded.", "host_band_edges_on_r²SCAN's_structure_with_the_mean_potentials_aligned": {"r²SCAN": {"valence_band_top_eV": 0.0, "conduction_band_bottom_eV": 1.86}, "HSE06": {"valence_band_top_eV": -0.34, "conduction_band_bottom_eV": 2.08}}, "host_static_permittivity_in_r²SCAN_principal_values": [9.5, 9.5, 9.5], "r²SCAN": {"moments_and_shares": "within VASP's atomic spheres", "nearest_atoms_of_the_replaced_atom_Å": {"Se": [2.45, 2.45, 2.46, 2.46]}, "by_charge": {"+1": {"no_atom_moved_in_this_functional": true, "nearest_atoms_Å": {"Se": [2.68, 2.68, 2.7, 2.7]}, "guest_off_its_site_Å": 0.12, "largest_move_of_a_host_atom_Å": 0.28, "the_cell's_moment_μB": 0, "highest_filled_orbital": {"eV": -0.17, "percent_on_the_guest": 1}, "lowest_empty_orbital": {"eV": 2.89, "percent_on_the_guest": 5}}}}, "HSE06": {"moments_and_shares": "Hirshfeld's and Voronoi's, in our DFT code", "nearest_atoms_of_the_replaced_atom_Å": {"Se": [2.45, 2.45, 2.46, 2.46]}, "by_charge": {"+1": {"nearest_atoms_Å": {"Se": [2.66, 2.66, 2.67, 2.68]}, "guest_off_its_site_Å": 0.11, "largest_move_of_a_host_atom_Å": 0.27, "the_cell's_moment_μB": 0, "highest_filled_orbital": {"eV": -0.21, "percent_on_the_guest": 1}, "lowest_empty_orbital": {"eV": 3.5, "percent_on_the_guest": 4}}}}, "DD-RSH-CAM": {"moments_and_shares": "Hirshfeld's and Voronoi's, in our DFT code", "nearest_atoms_of_the_replaced_atom_Å": {"Se": [2.45, 2.45, 2.46, 2.46]}, "by_charge": {"+1": {"nearest_atoms_Å": {"Se": [2.66, 2.66, 2.68, 2.68]}, "guest_off_its_site_Å": 0.12, "largest_move_of_a_host_atom_Å": 0.27, "the_cell's_moment_μB": 0, "highest_filled_orbital": {"eV": -0.22, "percent_on_the_guest": 1}, "lowest_empty_orbital": {"eV": 4.13, "percent_on_the_guest": 16}}}}}, "structure": {"host": {"relaxed_in": "r²SCAN", "relaxed_by": "our DFT code", "cell": {"a": 5.667}, "sites": [["Zn", "4a", 0, 0, 0], ["Se", "4c", 0.25, 0.25, 0.25]], "starting_structure": "a measured one from the Crystallography Open Database"}, "defect_in_r²SCAN": {"supercell_vectors_Å": [[-8.5, 0.0, 8.5], [0.0, 8.5, 8.5], [-8.5, 8.5, 0.0]], "the_16_nearest_atoms_from_the_guest_by_charge_Å": {"+1": [["Se", -1.6, -1.46, 1.57], ["Se", 1.57, -1.46, -1.6], ["Se", 1.51, 1.66, 1.5], ["Se", -1.52, 1.64, -1.52], ["Zn", 2.89, -2.78, 0.02], ["Zn", 0.02, -2.78, 2.89], ["Zn", -2.91, -2.78, -0.05], ["Zn", -0.05, -2.78, -2.92], ["Zn", 2.86, 0.1, 2.86], ["Zn", -2.89, 0.1, -2.89], ["Zn", -2.91, 0.16, 2.88], ["Zn", 2.88, 0.17, -2.91], ["Zn", -0.06, 3.0, 2.86], ["Zn", 2.86, 3.0, -0.06], ["Zn", 0.02, 2.99, -2.88], ["Zn", -2.89, 2.99, 0.03]]}}}, "notes": {"on all the methods": ["Charges from +1 to −1 were calculated, in a supercell of 54 atoms whose images lie 12.0 Å apart. There, at one mean-value k-point, away from Γ, VASP relaxed 17 defect structures with PBEsol, and then, with r²SCAN, the best at each charge that the defect held. A relaxation stops, often at its first step in the second functional, once it is predicted to gain under 4 meV more in the first or 8 meV in the second (16 after its first step), and that gain is counted. One that runs out of steps may have up to 50 meV left. The size correction (after Kumagai and Oba) uses a static permittivity of 9.5. Of the structures in PBEsol, 4 began from random distortions, at a charge of +1. Where PBEsol left other forms near the best there, the lowest few were relaxed in r²SCAN too. Last, two in PBEsol began from the best structure of a nearby charge. That stage found no clearly lower state that is counted.", "At a charge of −1 the extra electrons spread widely from each of the search's usual starting structures that settled in PBEsol, whose conduction band lies too low. So four distorted starting structures were relaxed again at a k-point where that band lies 0.85 eV higher. The lowest structure that kept those electrons localised was relaxed in r²SCAN at the usual k-point, and kept them there too.", "Only the nearest neighbours are listed, so longer bonds may be left out.", "Every value leaves out spin–orbit coupling, which in r²SCAN narrows the host's gap by 0.12 eV (7%).", "The host was relaxed with its symmetry kept. On a coarser k-mesh that both codes took, VASP's gap with the supercell's PAW files differs from our DFT code's in HSE06 by −0.020 eV (−0.8%), and in DD-RSH-CAM by −0.033 eV (−1.1%).", "DD-RSH-CAM's share of exact exchange comes from the electronic permittivity in r²SCAN, and wasn't made self-consistent. Fitted to the screening in the random-phase approximation on r²SCAN's bands, its inverse range is 1.23 Å⁻¹.", "The search can still miss a lower structure. In 91 settled defects of a random sample, twelve further random starting structures at each charge that they held lowered the least energy at some Fermi level by over 0.1 eV in 11, in r²SCAN's first supercell. The median of those falls was 0.4 eV (17% of the gap), and the largest 1.9 eV. Counting unstable charges too, 27 of 424 states fell by over 0.1 eV. This record's values include no such further random structures.", "To scale any error here, 0.1 eV is 4.1% of this crystal's gap in HSE06. The tests and other runs of ours that the methods' notes cite mostly used earlier builds of the programs."], "on r²SCAN": ["Aligned by the mean electrostatic potential, HSE06's valence-band top lies 0.34 eV below r²SCAN's, and its conduction-band bottom 0.22 eV above r²SCAN's, whose gap is 1.86 eV with the supercell's settings. Unless it is said below, a deep level stays put while those edges move, so its depth changes by that edge's shift.", "With r²SCAN, VASP also relaxed the states that are stable or nearly so in a larger supercell, of 128 atoms whose images lie 16.0 Å apart, and corrected them likewise. That changed their energies by −0.03 eV at +1. The results include those changes, while the structures are the first cell's. Any other charge takes the change of the nearest one that was repeated. Counting from the valence-band top, the first cell alone gave (+1/0) shallow, about 0.021 eV from the conduction-band bottom by a hydrogen-like model.", "The level (+1/0) is shallow: no deeper state of its electron was found by a search that began in PBEsol, and a hydrogen-like model with a calculated band mass of 0.14 free-electron masses binds it by roughly 0.021 eV.", "At a charge of +1, it has 4 Se at 2.68 to 2.70 Å, where Zn had 4 Se at 2.45 Å.", "With the Fermi level at the valence-band top, the formation energy is 5.53 eV at a charge of −1. By these runs that charge is never stable, and in a larger cell the defect may not keep it.", "With the Fermi level less than 0.12 eV above the valence-band top its energy is below zero, so it would form until it had pushed the Fermi level back.", "HSE06 often makes so wide a gap too narrow, by a few tenths of an eV or, in the widest, by over 2 eV, so levels may lie further from one edge or both than is given, and one just inside the true gap may be missed. The edges' error also passes into the formation energies of charged states, and of those with a shallow or localised carrier.", "The chemical potentials rest on energies at 0 K in r²SCAN, by our DFT code, of the elements, the host and any competing phases, each relaxed within its symmetry and searched for lower magnetic states in small cells. Those phases were picked from lists of known and predicted crystals by earlier calculations and learned potentials' estimates, so one may have been missed. Unmeasured cells that seem to be only the host with a little of the guest weren't counted."], "on HSE06": ["Our DFT code then relaxed the perfect cell and four of the defect's structures in HSE06, on the same lattice. The perfect cell's atoms hardly moved. The valence-band top is the perfect cell's highest level, moved by HSE06's step from its k-point to the true top, and the gap of 2.4 eV is HSE06's by our DFT code.", "At each structure's end our DFT code searched for a lower electronic state, with the net spin free. The atoms were held in that search, so it can miss a state that is lower only once they have moved. For the states that count it found none more than 0.03 eV lower.", "At a charge of 0 the defect was also relaxed from the structure and spin that it has in DD-RSH-CAM, which gave the state that counts, whose gain on relaxing is from there.", "With r²SCAN, VASP also relaxed the states that are stable or nearly so in a larger supercell, of 128 atoms whose images lie 16.0 Å apart, and corrected them likewise. That changed their energies by −0.03 eV at +1. HSE06 wasn't run in that cell, and its energies at those charges are given the same changes. Any other charge takes the change of the nearest one that was repeated.", "As the Fermi level rises through the gap, the defect's charge goes from +1 to 0. (+1/0) is shallow: no deeper state of its electron was found, and a hydrogen-like model with a calculated band mass of 0.14 free-electron masses binds it by roughly 0.021 eV. No negative state was found to be stable in the gap.", "Counting from the valence-band top, the study from r²SCAN's energies, in the same gap, has (+1/0) shallow, about 0.021 eV from the conduction-band bottom by a hydrogen-like model.", "At a charge of +1, it has 4 Se at 2.67 Å, where Zn had 4 Se at 2.45 Å.", "The defect's own relaxation in HSE06 gained 0.00 eV at +1, 0.02 eV at 0 and 0.03 eV at −1.", "A shallow level's depth isn't the hybrid's own, since the model takes the mass and permittivity that the study in r²SCAN used. HSE06 often makes so wide a gap too narrow, by a few tenths of an eV or, in the widest, by over 2 eV, so levels may lie further from one edge or both than is given, and one just inside the true gap may be missed."], "on DD-RSH-CAM": ["Our DFT code then relaxed the perfect cell and three of the defect's structures in DD-RSH-CAM, on the same lattice. The perfect cell's atoms hardly moved. The valence-band top is the perfect cell's highest level, moved by DD-RSH-CAM's step from its k-point to the true top, and the gap of 3.1 eV is DD-RSH-CAM's by our DFT code. DD-RSH-CAM's share of exact exchange falls from 100% at short range to 16% at long range, which is the inverse of the crystal's electronic permittivity, and is half way between at 0.4 Å.", "At each structure's end our DFT code searched for a lower electronic state, with the net spin free. The atoms were held in that search, so it can miss a state that is lower only once they have moved. For the states that count it found none more than 0.03 eV lower.", "With r²SCAN, VASP also relaxed the states that are stable or nearly so in a larger supercell, of 128 atoms whose images lie 16.0 Å apart, and corrected them likewise. That changed their energies by −0.03 eV at +1. DD-RSH-CAM wasn't run in that cell, and its energies at those charges are given the same changes. Any other charge takes the change of the nearest one that was repeated.", "As the Fermi level rises through the gap, the defect's charge goes from +1 to 0. (+1/0) is shallow: no deeper state of its electron was found, and a hydrogen-like model with a calculated band mass of 0.14 free-electron masses binds it by roughly 0.021 eV. No negative state was found to be stable in the gap (though the crossing (+1/−1) lies only 0.26 eV inside the conduction band).", "Counting from the valence-band top, the study from r²SCAN's energies, in HSE06's gap of 2.4 eV, has (+1/0) shallow, about 0.021 eV from the conduction-band bottom by a hydrogen-like model.", "At a charge of +1, it has 4 Se at 2.67 Å, where Zn had 4 Se at 2.45 Å.", "At a charge of −1 it can rearrange, but the best such structure that was found misses being stable by 0.55 eV where it comes nearest: it has 4 Se at 2.68 to 2.79 Å and 2 Zn at 3.05 to 3.10 Å, where Zn had 4 Se at 2.45 Å, and 2 Zn atoms have moved 0.9 to 1.0 Å towards the defect's site.", "The defect's own relaxation in DD-RSH-CAM gained 0.01 eV at +1, 0.21 eV at 0 and 0.07 eV at −1.", "A shallow level's depth isn't the hybrid's own, since the model takes the mass and permittivity that the study in r²SCAN used."]}, "run_times": ["HSE06 single point, with a search for lower states, in our DFT code (54 atoms): 165 s on 8 vCPUs (AMD EPYC).", "HSE06 relaxation, with a search for lower states, in our DFT code, 5 runs (54 atoms): 67 to 521 s each on 8 vCPUs (AMD EPYC, Intel Xeon).", "HSE06 band edges of the host in our DFT code (2 atoms): 4 s on 16 vCPUs (AMD EPYC).", "DD-RSH-CAM single point, with a search for lower states, in our DFT code (54 atoms): 207 s on 8 vCPUs (AMD EPYC).", "DD-RSH-CAM relaxation, with a search for lower states, in our DFT code, 4 runs (54 atoms): 143 to 783 s each on 8 vCPUs (AMD EPYC, Intel Xeon).", "DD-RSH-CAM band edges of the host in our DFT code (2 atoms): 8 s on 16 vCPUs (AMD EPYC).", "HSE06 single point of a reference in our DFT code, 2 runs (2 atoms): 15 to 20 s each on 8 vCPUs (AMD EPYC).", "r²SCAN single point, with a search for lower states, in our DFT code, 2 runs (54 atoms): 35 to 36 s each on 8 vCPUs (AMD EPYC).", "r²SCAN single point of a reference in our DFT code, 2 runs (2 atoms): 4 to 9 s each on 8 vCPUs (AMD EPYC)."]}